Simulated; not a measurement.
{"formula": "InSnTe", "space_group": "R-3m", "property": "lattice thermal conductivity", "of": {"temperature_K": 600}, "method": {"name": "the phonons' Boltzmann equation with three-phonon, four-phonon and isotope scattering but none by electrons, and wave-like tunnelling between branches, on forces from r²SCAN+rVV10", "program": "The DFT code, phono3py 4.13 and FourPhonon 1.3, with our own scripts for the force constants", "known_error": "In our test of r²SCAN+rVV10 near 300 K on 14 crystals of layers or chains, and none of molecules, it was typically a factor of 1.4 from the measured value, and mostly too high. None of those was a metal or a magnet, or held hydrogen."}, "notes": ["The crystal is taken as perfectly ordered, and any mixing of its elements on one kind of site, as in a solid solution, would usually lower the conductivity, and greatly if their masses differ widely.", "The conductivity is a mean over directions, for the perfect lattice as it is at 0 K, whether or not that survives to this temperature.", "Across weak bonds the value is the least sure: in three layered crystals, other random supercells moved it by 11 to 24%, and the ratio of the best direction to the worst by up to 37%.", "The strongest bonds set the cubic forces' share, which says little of a loosely held atom.", "The carriers' medians are weighted by the heat that each mode carries, and that of the free path needn't be the product of the other two. These medians follow whichever modes still carry the heat, so more scattering can raise them.", "The carriers' speed along a direction is only its part that way, and the figures that name no direction are of the mean.", "Branches are counted from the lowest at each wavevector.", "The phonons' mesh has 2,025 wavevectors, and a listed mode's share of the heat is that of all its equivalent wavevectors together. The modes nearest Γ also stand for the longer waves that the mesh misses, so their shares, and those of the lowest frequencies, depend on the mesh. The four-phonon rates are sampled at random, so the lifetime and share of a mode that is scattered mostly that way can be far off.", "Tunnelling between branches is in the conductivity, and is left out of the shares of the heat and of the medians.", "As calculated, the crystal has no gap, or one of under 0.1 eV. Heat that electrons carry, which is most of a good metal's, is left out, and so is their scattering of phonons.", "The heat capacity and the diffusivity too are the vibrations' alone.", "Wavevectors q are in the reciprocal axes of the conventional cell.", "The values leave out spin–orbit coupling."], "caution": "Some of these results are doubtful; see the notes after them.", "values": {"conductivity_W_per_m_K": 1.9, "conductivity_by_axis_W_per_m_K": {"a": 2.6, "b": 2.6, "c": 0.62}, "isotopically_pure_conductivity_W_per_m_K": 1.9, "conductivity_in_100_nm_grains_W_per_m_K": 1.3, "conductivity_by_axis_within_one_100_nm_grain_W_per_m_K": {"a": 1.7, "b": 1.7, "c": 0.34}, "frequency_below_which_heat_is_carried_in_100_nm_grains_cm-1": {"50%": 34, "90%": 61}, "percent_of_heat_by_the_lowest_three_branches_in_100_nm_grains": 54, "lattice_thermal_diffusivity_mm2_per_s": 1.7, "isochoric_heat_capacity_MJ_per_m3_K": 1.15, "heat_carriers": {"median_free_path_nm": 35, "median_speed_km_per_s": 1.5, "median_lifetime_ps": 23, "percent_of_heat_capacity_that_carries_half_the_heat": 1.3}, "heat_carriers_along_the_best_direction": {"median_speed_km_per_s": 1.2, "median_lifetime_ps": 20, "percent_of_heat_capacity_that_carries_half_the_heat": 1.0}, "heat_carriers_along_the_worst_direction": {"median_speed_km_per_s": 1.1, "median_lifetime_ps": 58, "percent_of_heat_capacity_that_carries_half_the_heat": 0.12}, "frequency_below_which_heat_is_carried_cm-1": {"50%": 27, "90%": 56}, "percent_of_heat_by_frequency_cm-1": {"0 to 10": 7, "10 to 20": 31, "20 to 30": 18, "30 to 40": 16, "40 to 50": 12, "50 to 60": 10, "60 to 70": 2, "over 70": 5}, "percent_of_heat_by_branch": {"1": 18, "2": 29, "3": 20, "4": 9, "5": 7, "6": 6, "7 to 18": 11}, "modes_that_carry_the_most_heat": [{"branch": 3, "at": "q = (1/15, 0, 0)", "equivalent_wavevectors": 6, "frequency_cm-1": 18, "speed_km_per_s": 3.0, "lifetime_ps": 72, "percent_of_heat": 4.6}, {"branch": 2, "at": "q = (1/15, 0, 0)", "equivalent_wavevectors": 6, "frequency_cm-1": 10, "speed_km_per_s": 1.7, "lifetime_ps": 220, "percent_of_heat": 4.3}, {"branch": 2, "at": "q = (0, 1/15, 1/3)", "equivalent_wavevectors": 6, "frequency_cm-1": 11, "speed_km_per_s": 1.6, "lifetime_ps": 220, "percent_of_heat": 3.3}, {"branch": 3, "at": "q = (1/15, 0, 1/3)", "equivalent_wavevectors": 6, "frequency_cm-1": 19, "speed_km_per_s": 2.9, "lifetime_ps": 58, "percent_of_heat": 2.8}, {"branch": 3, "at": "q = (0, 1/15, 1/3)", "equivalent_wavevectors": 6, "frequency_cm-1": 20, "speed_km_per_s": 2.9, "lifetime_ps": 44, "percent_of_heat": 2.2}, {"branch": 2, "at": "q = (1/15, 0, 1/3)", "equivalent_wavevectors": 6, "frequency_cm-1": 11, "speed_km_per_s": 1.7, "lifetime_ps": 110, "percent_of_heat": 1.8}, {"branch": 2, "at": "q = (1/15, 1/15, 1/3)", "equivalent_wavevectors": 12, "frequency_cm-1": 19, "speed_km_per_s": 1.9, "lifetime_ps": 55, "percent_of_heat": 1.6}, {"branch": 1, "at": "q = (1/15, 0, 0)", "equivalent_wavevectors": 6, "frequency_cm-1": 8, "speed_km_per_s": 1.5, "lifetime_ps": 100, "percent_of_heat": 1.5}], "heat_capacity_weighted_anharmonic_linewidth_percent_of_frequency": 3.1, "that_linewidth_without_four_phonon_scattering_percent": 1.9, "cubic_forces_at_classical_thermal_displacements_percent_of_harmonic": 27, "four_phonon_percent_of_heat_carrying_phonons_scattering": 25, "tunnelling_percent_of_conductivity": 3}, "structure": {"cell": {"a": 4.45, "c": 37.613}, "sites": [["In", "6c", 0, 0, 0.2454], ["Sn", "6c", 0, 0, 0.3197], ["Te", "6c", 0, 0, 0.1224]], "relaxed_in": "r²SCAN+rVV10", "starting_structure": "a calculated one, made by putting other elements into a structure from the Materials Project or the Crystallography Open Database and relaxing it with the learned potential PET-OMat"}, "ground_state": {"method": "r²SCAN+rVV10", "program": "dft", "energy_above_hull_meV_per_atom": 16, "magnetic_order": "none"}, "notes_on_the_results": {"notes": ["The force constants were fitted to the forces in 124 randomly displaced supercells, without the long-range forces of Born charges, which couldn't be calculated.", "The conductivity would be 42% higher without four-phonon scattering, and 7% lower in the relaxation-time approximation.", "Our own correction for the longest sound waves, which phono3py's mesh samples poorly, gives 11% of the conductivity.", "The grains' walls are taken to scatter every phonon. The conductivity in grains includes 0.06 W/(m K) of tunnelling, which was calculated again with the walls' scattering added to the modes' widths. The values by axis within one grain include tunnelling.", "By the fitted force constants, the lowest optical mode at Γ is 29 cm⁻¹, moving the atoms mostly perpendicular to c, with 50% of its kinetic energy on Te and 49% on In; and the lowest mode of the waves that double the cell, at q = (0, 0, 3/2), is 13 cm⁻¹, moving the atoms mostly perpendicular to c, with 44% of its kinetic energy on Sn, 29% on Te and 27% on In. Under 40 cm⁻¹ the fit can be off by tens of cm⁻¹, and can hide a weak instability. A mode can be low because its atoms are heavy, so these shares needn't show which atom is held most loosely.", "A separate calculation of its harmonic spectrum, by frozen waves, found no imaginary mode at its own wavevectors.", "The remaining notes are on the crystal's structure and ground state.", "In r²SCAN+rVV10, a gap as narrow as this crystal's is often half the real one, or less."]}, "run_times": {"this_property": ["Drawing of randomly displaced supercells: 2 s on 4 vCPUs (AMD EPYC).", "r²SCAN+rVV10 single point, 97 runs: from 13 s (30 atoms, 8 k-points) to 2.5 min (24 atoms, 16 k-points) on 4 vCPUs, summing to 54 min.", "r²SCAN+rVV10 single point, 31 runs: from 5 s (30 atoms, 8 k-points) to 23 s (30 atoms, 12 k-points) on 16 vCPUs, summing to 5.1 min.", "phono3py and FourPhonon, phonon Boltzmann transport with three-phonon scattering and randomly sampled four-phonon processes, after a fit of force constants to given forces (6 atoms, 2,025 three-phonon q-points): 3.5 min on 16 vCPUs (AMD EPYC).", "Together these used 5.9 vCPU-hours."]}}